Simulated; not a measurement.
{"title": "First ligand exchange, on β-Si₃N₄(0001) with 6.0 NH₂ and 6.0 NH per nm²: SiH₂(NEt₂)₂ binds at N–H and loses H as H₂", "sort": "first ligand exchange", "process": "Steps of this sort occur in a precursor's half-cycle of atomic layer deposition. These molecules and this surface are one of many combinations that were calculated for comparison, and need not be a working process.", "equation": "N–H* + SiH₂(NEt₂)₂ → N–SiH(NEt₂)₂* + H₂", "notation": "A star marks what is bound to the surface. NEt₂ is diethylamido.", "surface": "β-Si₃N₄(0001) with 6.0 NH₂ and 6.0 NH per nm²", "molecules": ["SiH₂(NEt₂)₂, bis(diethylamino)silane (BDEAS)", "H₂, hydrogen"], "series": [{"series": "on several surfaces: SiH₂(NEt₂)₂ binds at X–H and loses H as H₂", "what_changes": "the surface", "here": "β-Si₃N₄(0001) with 6.0 NH₂ and 6.0 NH per nm²"}, {"series": "on β-Si₃N₄(0001) with 6.0 NH₂ and 6.0 NH per nm²: a precursor of Si binds at N–H and loses H as H₂", "what_changes": "the rest of the precursor", "here": "SiH₂(NEt₂)₂"}, {"series": "on β-Si₃N₄(0001) with 6.0 NH₂ and 6.0 NH per nm²: SiH₂(NEt₂)₂ binds at N–H and loses L as HL", "what_changes": "which ligand L reacts", "here": "H"}], "method": {"slab": "The slab was cut from the bulk crystal, with five atomic planes. Its lowest layers are held at the bulk's places, and their cut bonds are capped with H. Its top was annealed with the learned potential PET-MAD-S 1.6, and r²SCAN+rVV10 then chose among several forms. The cell has r²SCAN+rVV10's own lattice constants. The crystal's own narrow channels run straight through the slab, to its held back. For this record DFT relaxed all but the 60 held atoms of the slab's 159 (Si₄₅N₆₉H₄₅), in a periodic cell of 13.16 by 13.16 Å at 120° (1.50 nm²) that is 27.5 Å high. Any DFT that went into making the slab beforehand, as for its lattice constants, was done in our DFT code, another plane-wave PAW code.", "dft": "Plane-wave PAW DFT in VASP 6.6.1, with a cutoff of 500 eV, the Γ point alone, Gaussian smearing of 0.01 eV and a dipole correction. Each gas is one molecule in a box, at the same cutoff. The PAW datasets are VASP's C_GW_new, H_GW, N_GW_new and Si, whose projectors are applied in real space on slabs. Structures were converged on r²SCAN+rVV10's own forces, to 0.03 eV/Å unless a doubt says otherwise, by our optimiser, in which a learned potential only chooses the next point. Each energy is then a single point from a fresh start, with its total moment held at a whole number. Where a closed shell on a slab had orbitals that polarise easily, or a narrow gap, a start with opposed moments was tried too, and a triplet if that won, if the gap was narrow or, in r²SCAN+rVV10, if one atom had filled and empty levels close together. A molecule with a small gap was tried at other total moments. Other methods began from r²SCAN+rVV10's moments, and on a slab kept an open shell's total. The lowest state is given, and that search can miss a lower one. The values in HSE06-D3(BJ), rev-vdW-DF2 and RPBE are such single points on r²SCAN+rVV10's structures, and not those methods' own minima or saddles. RPBE has no dispersion term, so can put a state that dispersion binds, as it does a large adsorbed molecule, far too high. Short launches in RPBE start each run, seed its spins, and print the charges of r²SCAN+rVV10's orbitals, which they then hold still. Their energies and forces, of which VASP can warn, aren't used.", "search": "Paths were searched with the potential PET-MAD (PET-MAD-S 1.6, learned from r²SCAN without spin), with D3(BJ) added. From 8 choices of reacting atoms it relaxed 224 poses with the bonds half made, tried to climb from 32 of them to saddles, and drove the bonds from 20 other starts, and found 34 paths, repeats included. The choices were of these sorts: at an NH₂ bonded to one Si, with that group's own hydrogen; at an NH bonded to two Si, with that group's own hydrogen; at an NH₂ bonded to one Si, whose proton is passed on by an NH bonded to two Si; at an NH bonded to two Si, whose proton is passed on by an NH₂ bonded to one Si. A second learned potential made 192 further searches for saddles and relaxed 200 poses of the adsorbed gas. The path that is given began as the second potential's proposal. 10 of the lowest paths were then tried in DFT. The record gives one that runs downhill from the gas if there is one, and otherwise the lowest, preferring those without side reactions. Each saddle has a negative curvature in DFT, and was followed down on both sides. A lower path, or another reaction altogether, may exist. Any barrier between the gas and the path's start wasn't searched for in DFT.", "clusters": "A value “on a cluster” is the slab's in HSE06-D3(BJ), plus the named method's less HSE06-D3(BJ)'s on C8H27N3Si2, which is cut from each structure around the reacting atoms, with H on its 3 cut bonds. A gas is its own cluster. Those runs are PySCF's, all-electron and scalar-relativistic (X2C), with density fitting and no counterpoise correction. The functionals are in x2c-TZVPPall with added diffuse functions, and the VV10 and rVV10 terms are evaluated on densities that were converged without them. Whatever the cluster leaves out, such as most of a molecule's binding by dispersion, stays the hybrid's. As a test of the cut, the change from r²SCAN+rVV10 to HSE06-D3(BJ) in the barrier differs by 0.08 eV between cluster and slab, or 6% of that value. In six other cases, ωB97M-V's values on a cluster lay a mean 0.07 eV (6%) from its values on the whole slab in our DFT code, mostly binding more, and 0.19 eV (25%) for one adsorption.", "zero_point_terms": "They are harmonic, from the vibrations of 9 atoms at and around the reacting bonds, with all the others held. Each is for r²SCAN+rVV10's own states, and needn't suit a method whose value is between others. None is given for a value whose free molecule isn't wholly among those atoms. DFT's are from central differences of 0.03 Å, which soften the turning of an X–H, so that a free H₂'s or HF's reads up to about 200i cm⁻¹. "}, "known_errors": ["This sort of step missed our check against measurements. Against 4 measured apparent activation energies, of silanes with silica's OH and of water with Al–CH₃, with zero-point terms added, r²SCAN+rVV10 was off by 0.27 eV on average (31% of their mean size), and too low in 2. On the same structures the error was 0.26 eV (30%) in HSE06-D3(BJ), 0.28 eV (33%) in rev-vdW-DF2, 0.48 eV (56%) in RPBE. Of 5 differences over 0.3 eV between those cases, r²SCAN+rVV10 had the right sign in 3, and was off by 0.45 eV (55%) on average. One reference was measured in supercritical CO₂, and one is our slope through two measured rates. No barrier of a metal precursor, or on a nitride, was checked. As a rough test of energies, one molecule's ligand exchanges in r²SCAN+rVV10 released this share of a whole cycle's measured heat, which includes the film's condensation: 72% for Al₂O₃. These checks, and any counts of repeated searches, are from calculations in our DFT code, another code. On our DFT code's structures for 81 cases, VASP's barriers and energies differed from that code's by a mean 0.016 eV in r²SCAN+rVV10 (1.4% of their mean size), by 0.009 eV or less in HSE06-D3(BJ) and RPBE (under 1%), and by 0.031 eV in rev-vdW-DF2 (3%). In the 38 quickest of 64 cases that were repeated whole, r²SCAN+rVV10's values differed by a median 0.013 eV (1%). But three of those searches ended with another path or site, and had values up to fourfold, or 1.5 eV, apart.", "In 97 random steps of this kind, searched with one potential, a second search with twice the tries found a path more than 0.1 eV lower, or one with no barrier, in 16, where barriers averaged 0.9 eV. Three slower ones hadn't ended, and neither search can find a mechanism that wasn't among its routes.", "In our DFT code, a finer k-mesh moved barriers and reaction energies by under 0.01 eV on average (under 1%), and by 0.17 eV at most.", "Energies are electronic ones, extrapolated to no smearing, with no zero-point, thermal or entropy terms and no spin–orbit coupling. They hold for this slab and coverage, and the slab's size wasn't varied for this case."], "reacting_bonds": {"site_and_mechanism": "at an NH₂ bonded to one Si, with that group's own hydrogen", "bonds_to_form": ["H137–H162", "Si160–N134"], "bonds_to_break": ["N134–H137", "Si160–H162"]}, "outcome": "One saddle was found on the path.", "values": [{"quantity": "barrier", "definition": "The energy of the saddle less that of the adsorbed complex. The path itself starts 0.19 eV above the latter, and no barrier between those two was calculated.", "eV": {"r²SCAN+rVV10": 1.42, "HSE06-D3(BJ)": 1.39, "rev-vdW-DF2": 1.4, "RPBE": 1.74, "ωB97M-V on a cluster": 1.52}, "agreement": "The slab's 3 methods with dispersion span 0.03 eV, or 2% of r²SCAN+rVV10's value.", "zero_point_term_to_add_eV": {"r²SCAN+rVV10": -0.1}}, {"quantity": "saddle's energy from the gas", "definition": "The energy of the saddle less that of the reactants apart. It's negative where the saddle lies below the gas's level.", "eV": {"r²SCAN+rVV10": 0.7, "HSE06-D3(BJ)": 0.63, "rev-vdW-DF2": 0.78, "RPBE": 2.3, "ωB97M-V on a cluster": 0.77}, "agreement": "The slab's 3 methods with dispersion agree on the sign, and span 0.15 eV, or 21% of r²SCAN+rVV10's value. RPBE, without dispersion, has the same sign as r²SCAN+rVV10."}, {"quantity": "reverse barrier", "definition": "The energy of the saddle less that of the path's end.", "eV": {"r²SCAN+rVV10": 1.72, "HSE06-D3(BJ)": 1.69, "rev-vdW-DF2": 1.71, "RPBE": 1.78, "ωB97M-V on a cluster": 1.9}, "agreement": "The slab's 3 methods with dispersion span 0.03 eV, or 2% of r²SCAN+rVV10's value.", "zero_point_term_to_add_eV": {"r²SCAN+rVV10": 0.09}}, {"quantity": "largest rise", "definition": "Each method's own largest rise from one state to a later one, between the reactants and the products, among the states that it calculated. In r²SCAN+rVV10 it's from the adsorbed complex to the saddle.", "eV": {"r²SCAN+rVV10": 1.42, "HSE06-D3(BJ)": 1.39, "rev-vdW-DF2": 1.4, "RPBE": 2.3, "ωB97M-V on a cluster": 1.52}, "agreement": "The slab's 3 methods with dispersion span 0.03 eV, or 2% of r²SCAN+rVV10's value.", "zero_point_term_to_add_eV": {"r²SCAN+rVV10": -0.1}}, {"quantity": "adsorption energy", "definition": "The energy of the adsorbed complex less that of the reactants apart. It's negative where the gas binds, before it reacts. Only places near the reacting sites were searched.", "eV": {"r²SCAN+rVV10": -0.72, "HSE06-D3(BJ)": -0.77, "rev-vdW-DF2": -0.62, "RPBE": 0.56, "ωB97M-V on a cluster": -0.74}, "agreement": "The slab's 3 methods with dispersion agree on the sign, and span 0.15 eV, or 21% of r²SCAN+rVV10's value. RPBE, without dispersion, has the opposite sign to r²SCAN+rVV10."}, {"quantity": "reaction energy", "definition": "The energy of the products apart less that of the reactants apart. It's negative where the step releases energy. The surface after was relaxed from this path's end, and may not be in its lowest form.", "eV": {"r²SCAN+rVV10": -0.96, "HSE06-D3(BJ)": -0.99, "rev-vdW-DF2": -0.87, "RPBE": 0.47, "ωB97M-V on a cluster": -1.06}, "agreement": "The slab's 3 methods with dispersion agree on the sign, and span 0.12 eV, or 12% of r²SCAN+rVV10's value. RPBE, without dispersion, has the opposite sign to r²SCAN+rVV10."}, {"quantity": "reaction energy to the lowest product found", "definition": "The same equation's energy, to the lowest product of a separate search over sites and conformers, which a learned potential proposed and DFT relaxed. No path to that product was calculated. This case's series take this value. Its route or site, before it relaxed: at an NH₂ bonded to one Si, with that group's own hydrogen. In it N134 is bonded to H140, Si160 and Si86; Si160 is bonded to H162, N134, N165 and N180.", "eV": {"r²SCAN+rVV10": -1.18, "HSE06-D3(BJ)": -1.2, "rev-vdW-DF2": -1.07, "RPBE": 0.29}, "agreement": "The slab's 3 methods with dispersion agree on the sign, and span 0.13 eV, or 11% of r²SCAN+rVV10's value. RPBE, without dispersion, has the opposite sign to r²SCAN+rVV10."}, {"quantity": "reaction energy before anything leaves", "definition": "The energy of the path's end less that of the reactants apart.", "eV": {"r²SCAN+rVV10": -1.02, "HSE06-D3(BJ)": -1.06, "rev-vdW-DF2": -0.93, "RPBE": 0.52, "ωB97M-V on a cluster": -1.13}, "agreement": "The slab's 3 methods with dispersion agree on the sign, and span 0.13 eV, or 13% of r²SCAN+rVV10's value. RPBE, without dispersion, has the opposite sign to r²SCAN+rVV10."}, {"quantity": "desorption energy of what leaves", "definition": "The energy of the products apart less that of the path's end. It includes the surface's relaxation afterwards, and no barrier to it was searched for.", "eV": {"r²SCAN+rVV10": 0.06, "HSE06-D3(BJ)": 0.08, "rev-vdW-DF2": 0.06, "RPBE": -0.05, "ωB97M-V on a cluster": 0.07}, "agreement": "The slab's 3 methods with dispersion agree on the sign, and span 0.02 eV. RPBE, without dispersion, has the opposite sign to r²SCAN+rVV10.", "zero_point_term_to_add_eV": {"r²SCAN+rVV10": -0.03}}], "rate_constants": {"about": "log₁₀ of rates in s⁻¹ over one saddle at one site, by harmonic transition-state theory. Each takes its method's energies, and r²SCAN+rVV10's quantum vibrations of the atoms that the zero-point terms cover, with those under 50 cm⁻¹ raised to that. The spread is that of the methods with dispersion. It isn't the whole error, since tunnelling, other paths, anharmonic motion and the other atoms' entropy are left out. None is given where a barrier is too low for the theory, or from a molecule that the method binds by under 3kT. They haven't been checked against measurements, and aren't rates of growth or etching.", "tables": [{"of": "From the adsorbed complex over the saddle. The molecule can desorb instead, so this doesn't rank gases by how readily they react.", "rates": [{"celsius": 100, "log10_per_second": {"r²SCAN+rVV10": -5.5, "HSE06-D3(BJ)": -5.1, "rev-vdW-DF2": -5.2, "RPBE": null, "ωB97M-V on a cluster": -6.8}, "spread_in_decades": 1.7}, {"celsius": 200, "log10_per_second": {"r²SCAN+rVV10": -1.8, "HSE06-D3(BJ)": -1.5, "rev-vdW-DF2": -1.6, "RPBE": null, "ωB97M-V on a cluster": -2.8}, "spread_in_decades": 1.3}, {"celsius": 300, "log10_per_second": {"r²SCAN+rVV10": 0.6, "HSE06-D3(BJ)": 0.8, "rev-vdW-DF2": 0.8, "RPBE": null, "ωB97M-V on a cluster": -0.2}, "spread_in_decades": 1.0}, {"celsius": 400, "log10_per_second": {"r²SCAN+rVV10": 2.3, "HSE06-D3(BJ)": 2.5, "rev-vdW-DF2": 2.4, "RPBE": null, "ωB97M-V on a cluster": 1.6}, "spread_in_decades": 0.9}]}]}, "notes": ["Where two minima follow each other on the path, the saddle between them wasn't located. They can differ in conformation or in bonding.", "HSE06-D3(BJ)'s exact exchange is on VASP's coarser grid (PRECFOCK = Fast). "], "states": {"about": "All of these are r²SCAN+rVV10's, unless a key names another method. An atom's number is its place in the cell, and a bonded neighbour is any atom within about 1.3 times the sum of the covalent radii, which at a saddle can be a mere contact. Energies count from the surface before the step, with any arriving gas far away. An imaginary wavenumber is from DFT's curvature along a direction that the optimiser's model gave, so its size is roughly a lower limit. Stiff vibrations are the harmonic ones above 1300 cm⁻¹, of the atoms around the reacting bonds alone. A slab's gap and edges are those of the whole thin slab at its k-points, surface states and underside included, so they aren't the material's own. Where a molecule has no bound empty level, its LUMO is a state of its box. The dipole is the whole cell's, and is positive where its positive end is on top. Bader's charges are from VASP's smooth valence density, in basins that critic2 found, and in tests lay up to 0.23 e from those of our DFT code (about 6% of Si's, and 10% of H's). ", "in_order": [{"state": "the surface before the step", "is": "a minimum", "lengths_Å": {"N134–H137": 1.01}, "stiff_vibrations_per_cm": [1526, 3502, 3602], "bonded_neighbours_Å": {"N134": "H140 1.01, H137 1.01, Si86 1.73", "H137": "N134 1.01"}, "bader_charges_e": {"N134": -1.65, "H137": 0.41}, "gap_eV": {"r²SCAN+rVV10": 3.7, "HSE06-D3(BJ)": 4.14}, "band_edges_from_the_vacuum_eV": {"r²SCAN+rVV10": {"highest_filled": -4.24, "lowest_empty": -0.54}, "HSE06-D3(BJ)": {"highest_filled": -4.87, "lowest_empty": -0.73}}, "dipole_e_Å": 0.75}, {"state": "the arriving gas", "is": "a molecule of SiC₈H₂₂N₂", "lengths_Å": {"Si160–H162": 1.49}, "stiff_vibrations_per_cm": [2168, 2180], "bonded_neighbours_Å": {"Si160": "H161 1.49, H162 1.49, N165 1.71, N180 1.71", "H162": "Si160 1.49"}, "bader_charges_e": {"Si160": 2.86, "H162": -0.67}, "homo_lumo_gap_eV": {"r²SCAN+rVV10": 4.8, "HSE06-D3(BJ)": 5.16}}, {"state": "the adsorbed complex", "is": "a minimum off the path, the lowest that was found with the gas whole, which may lie at another site", "energy_eV": -0.72, "lengths_Å": {"Si160–H162": 1.49, "H187–N152": 2.51, "H173–H150": 2.2}, "stiff_vibrations_per_cm": [1527, 2142, 2154, 3492, 3588], "bonded_neighbours_Å": {"H150": "N144 1.01", "N152": "H155 1.01, H158 1.01, Si92 1.73", "Si160": "H161 1.49, H162 1.49, N165 1.71, N180 1.72", "H162": "Si160 1.49", "H173": "C166 1.10", "H187": "C179 1.09"}, "bader_charges_e": {"H150": 0.47, "N152": -1.66, "Si160": 2.85, "H162": -0.67, "H173": 0.02, "H187": 0.04, "sum over the atoms from the gas": -0.01}, "gap_eV": {"r²SCAN+rVV10": 3.66, "HSE06-D3(BJ)": 4.1}, "dipole_e_Å": 0.7}, {"state": "the path's start", "is": "a minimum", "energy_eV": -0.53, "lengths_Å": {"H137–H162": 2.2, "Si160–N134": 3.59, "N134–H137": 1.01, "Si160–H162": 1.49}}, {"state": "intermediate 1", "is": "a minimum", "energy_eV": -0.37, "lengths_Å": {"H137–H162": 2.3, "Si160–N134": 2.07, "N134–H137": 1.02, "Si160–H162": 1.52}}, {"state": "the saddle", "is": "a saddle", "energy_eV": 0.7, "lengths_Å": {"H137–H162": 1.05, "Si160–N134": 1.84, "N134–H137": 1.28, "Si160–H162": 1.86}, "angles_deg": {"N134–H137–H162": 144, "Si160–H162–H137": 72, "H137–N134–Si160": 69, "H162–Si160–N134": 74}, "imaginary_wavenumber_per_cm": 1263, "stiff_vibrations_per_cm": [1426, 1698, 1813, 2119, 3211], "bonded_neighbours_Å": {"N134": "H140 1.03, H137 1.28, Si86 1.75, Si160 1.84", "H137": "N134 1.28, Si160 1.83", "Si160": "H161 1.50, H137 1.83, H162 1.86, N180 1.74, N165 1.75, N134 1.84", "H162": "Si160 1.86"}, "bader_charges_e": {"N134": -1.9, "H137": 0.34, "Si160": 2.97, "H162": -0.49}, "gap_eV": {"r²SCAN+rVV10": 3.9, "HSE06-D3(BJ)": 4.34}, "dipole_e_Å": 0.49}, {"state": "the path's end", "is": "a minimum", "energy_eV": -1.02, "lengths_Å": {"H137–H162": 0.75, "Si160–N134": 1.71, "N134–H137": 5.15, "Si160–H162": 5.43}, "stiff_vibrations_per_cm": [2148, 3228, 4340], "bonded_neighbours_Å": {"N134": "H140 1.03, Si160 1.71, Si86 1.73", "H137": "H162 0.75", "Si160": "H161 1.49, N134 1.71, N180 1.73, N165 1.75", "H162": "H137 0.75"}, "bader_charges_e": {"N134": -2.04, "H137": 0.0, "Si160": 2.98, "H162": 0.0}, "gap_eV": {"r²SCAN+rVV10": 3.83, "HSE06-D3(BJ)": 4.21}, "dipole_e_Å": 0.68}, {"state": "the surface after the step", "is": "a minimum", "lengths_Å": {"Si160–N134": 1.71}, "stiff_vibrations_per_cm": [2146, 3217], "bonded_neighbours_Å": {"N134": "H140 1.03, Si160 1.71, Si86 1.73", "Si160": "H161 1.49, N134 1.71, N180 1.72, N165 1.75"}, "bader_charges_e": {"N134": -2.04, "Si160": 2.98}, "gap_eV": {"r²SCAN+rVV10": 3.74, "HSE06-D3(BJ)": 4.16}, "band_edges_from_the_vacuum_eV": {"r²SCAN+rVV10": {"highest_filled": -4.32, "lowest_empty": -0.58}, "HSE06-D3(BJ)": {"highest_filled": -4.94, "lowest_empty": -0.78}}, "dipole_e_Å": 0.68}, {"state": "the leaving gas", "is": "a molecule of H₂", "lengths_Å": {"H137–H162": 0.74}, "stiff_vibrations_per_cm": [4380], "bonded_neighbours_Å": {"H137": "H162 0.74", "H162": "H137 0.74"}, "bader_charges_e": {"H137": -0.02, "H162": 0.02}, "homo_lumo_gap_eV": {"r²SCAN+rVV10": 10.86, "HSE06-D3(BJ)": 11.46}}]}, "structures": {"about": "Positions in Å of the reacting groups and the atoms that hold them, with the vacuum along +z. The slab is periodic in its plane, so two bonded atoms may be printed a cell apart. The minima and saddles are r²SCAN+rVV10's.", "the path's start": "Si86 1.54 9.81 13.02; N134 2.12 8.94 14.38; H137 2.17 9.41 15.27; H140 1.81 7.98 14.48; Si160 1.30 10.76 17.37; H161 -0.04 10.26 16.98; H162 2.02 11.39 16.23; C163 1.50 11.42 20.90; C164 0.55 11.83 19.78; N165 1.22 12.04 18.50; C166 1.85 13.34 18.31; C167 0.86 14.45 17.96; H168 1.98 10.47 20.67; H169 2.29 12.17 21.04; H170 0.97 11.32 21.85; H171 -0.21 11.05 19.66; H172 0.01 12.74 20.07; H173 2.41 13.61 19.22; H174 2.59 13.25 17.51; H175 0.07 14.54 18.71; H176 0.39 14.25 16.99; H177 1.37 15.41 17.89; C178 2.17 6.87 17.50; C179 1.50 8.07 18.15; N180 2.14 9.35 17.87; C181 3.54 9.48 18.28; C182 4.54 9.31 17.15; H183 3.19 6.73 17.86; H184 2.21 6.97 16.41; H185 1.61 5.96 17.74; H186 0.47 8.14 17.81; H187 1.47 7.90 19.24; H188 3.68 10.48 18.74; H189 3.74 8.76 19.08; H190 4.46 8.34 16.67; H191 4.38 10.07 16.37; H192 5.57 9.43 17.52", "the saddle": "Si86 1.52 9.83 13.01; N134 1.99 8.94 14.45; H137 2.96 9.39 15.14; H140 1.97 7.93 14.22; Si160 1.49 9.14 16.21; H161 0.10 8.60 16.09; H162 3.23 9.79 16.08; C163 -0.78 10.21 18.45; C164 -0.34 10.92 17.18; N165 1.08 10.72 16.82; C166 1.99 11.51 17.66; C167 1.96 13.01 17.40; H168 -0.66 9.13 18.35; H169 -0.21 10.54 19.32; H170 -1.84 10.42 18.65; H171 -0.95 10.58 16.34; H172 -0.53 12.00 17.27; H173 1.80 11.32 18.73; H174 3.01 11.14 17.47; H175 0.98 13.45 17.60; H176 2.23 13.25 16.37; H177 2.68 13.51 18.07; C178 1.97 5.40 17.48; C179 1.35 6.78 17.66; N180 2.19 7.88 17.19; C181 3.47 7.99 17.88; C182 4.65 7.39 17.12; H183 2.86 5.26 18.11; H184 2.28 5.26 16.43; H185 1.25 4.62 17.74; H186 0.40 6.82 17.13; H187 1.12 6.91 18.73; H188 3.69 9.05 18.07; H189 3.38 7.52 18.86; H190 4.52 6.31 16.96; H191 4.76 7.86 16.14; H192 5.58 7.54 17.68", "the path's end": "Si86 1.52 9.82 13.04; N134 2.00 8.94 14.45; H137 6.03 11.42 16.49; H140 2.04 7.94 14.18; Si160 1.49 9.01 16.09; H161 0.21 8.29 16.33; H162 6.31 11.28 17.16; C163 -0.29 10.64 18.72; C164 -0.13 10.95 17.23; N165 1.18 10.63 16.66; C166 2.33 11.30 17.29; C167 2.23 12.82 17.33; H168 -0.20 9.56 18.90; H169 0.45 11.15 19.33; H170 -1.28 10.95 19.06; H171 -0.89 10.42 16.65; H172 -0.34 12.02 17.08; H173 2.51 10.92 18.31; H174 3.22 11.02 16.71; H175 1.41 13.15 17.98; H176 2.06 13.25 16.34; H177 3.15 13.23 17.74; C178 1.90 6.14 18.23; C179 2.26 7.62 18.31; N180 2.68 8.18 17.03; C181 4.11 8.42 16.90; C182 4.97 7.17 17.01; H183 2.74 5.55 17.85; H184 1.06 6.00 17.54; H185 1.61 5.74 19.21; H186 1.39 8.17 18.70; H187 3.06 7.77 19.05; H188 4.28 8.88 15.92; H189 4.44 9.15 17.66; H190 4.85 6.69 17.99; H191 4.70 6.46 16.23; H192 6.02 7.43 16.89"}, "run_times": ["search for the step's paths with the learned potential PET-MAD and D3(BJ) (192 atoms): 8,758 s on 16 vCPUs (AMD EPYC).", "first guesses at the step's saddles with the learned potential PET-MAD and D3(BJ) (192 atoms): 743 s on 16 vCPUs (AMD EPYC).", "searches for saddles and their ends with a learned potential, and not DFT, 3 runs (192 atoms): 57 to 646 s each on one shared H100.", "relaxations with a learned potential, and not DFT, 2 runs (190 to 192 atoms): 25 to 70 s each on one shared H100.", "checks of the proposed structures with the learned potential PET-MAD and D3(BJ), 2 runs (192 atoms): 97 to 592 s each on 8 vCPUs (AMD EPYC).", "search for the lowest product with the learned potential PET-MAD and D3(BJ) (192 atoms): 824 s on 16 vCPUs (AMD EPYC).", "single points of a molecule or a capped cluster in HSE06-D3(BJ), ωB97M-V, r²SCAN+rVV10, in a triple-zeta basis, in PySCF, 2 runs (2 to 7 atoms): 5 to 25 s each on 8 vCPUs (AMD EPYC).", "single points of a molecule or a capped cluster in HSE06-D3(BJ), ωB97M-V, r²SCAN+rVV10, in a triple-zeta basis, in PySCF, 5 runs (33 to 40 atoms): 239 to 408 s each on 16 vCPUs (AMD EPYC)."]}